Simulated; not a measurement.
{"formula": "RbBiS2", "space_group": "R-3m", "property": "phonon spectrum", "method": {"name": "harmonic phonons by finite displacements in r²SCAN+rVV10", "program": "The DFT code for the forces and phonopy 4.13 for the interpolation, with our own scripts for the force constants and sums", "known_error": "In our tests of r²SCAN on insulators without moments, the highest optical frequency at Γ, without any longitudinal shift, was typically 1.3% from the measured one (91 crystals) and the entropy at 298 K 1.2% (62), with nine in ten within about 6 and 4%, but one soft polar mode was 30% too low."}, "notes": ["The force constants are from frozen waves at 8 distinct wavevectors, on a superlattice that is at least 16 Å across.", "The LO–TO splitting is from Born charges and ε∞ found by perturbation theory with r²SCAN.", "The optical frequencies at Γ are without the shift of the longitudinal modes.", "The sums over the modes are given whether or not the crystal survives to each temperature, and leave out anharmonicity and thermal expansion.", "An instability between the calculated wavevectors could be missed, as could a weak one to a uniform strain.", "The Debye temperature is that of a Debye spectrum with the same mean frequency, and can lie far from the usual one, which rests on the sound waves.", "The dispersion's lines are in the reciprocal axes of the conventional cell, and run from Γ up to the wave that doubles the primitive cell. A point with * is interpolated, which is least sure for the lowest branches, and can make a real mode imaginary. At ζ = 0 the longitudinal modes have their shift for that direction.", "Wavevectors q are in the reciprocal axes of the conventional cell.", "The vibrations are calculated without spin–orbit coupling, which can shift them with such heavy atoms.", "The remaining notes are on the crystal's structure and ground state.", "Without spin–orbit coupling, the gap in r²SCAN+rVV10 of a compound of Pb, Bi or Po can be far wider than the real one, as it is in PbTe and Bi₂Te₃.", "With spin–orbit coupling a gap in r²SCAN+rVV10 is usually too narrow, so it needn't be nearer the real one than the gap without."], "caution": "The crystal's structure or ground state is in some doubt; see the notes after the results.", "structure": {"cell": {"a": 4.131, "c": 23.009}, "sites": [["Rb", "3a", 0, 0, 0], ["Bi", "3b", 0, 0, 0.5], ["S", "6c", 0, 0, 0.2345]], "relaxed_in": "r²SCAN+rVV10", "starting_structure": "a calculated one from the Materials Project"}, "values": {"has_imaginary_modes": false, "highest_frequency_cm-1": 269, "optical_frequencies_at_gamma_cm-1": [51, 51, 113, 125, 125, 215, 215, 225, 257], "highest_longitudinal_frequency_at_gamma_cm-1": 269, "frequencies_at_zone_boundary_cm-1": {"q = (0, 0, 3/2)": [28, 28, 61, 64, 64, 105, 118, 118, 215, 215, 263, 264], "q = (0, 1/2, 1)": [39, 44, 54, 61, 86, 116, 135, 148, 199, 205, 209, 246], "q = (1/2, 0, 1/2)": [43, 49, 68, 86, 91, 99, 127, 150, 203, 206, 210, 245]}, "dispersion_cm-1": {"(ζ, 0, 0)": {"ζ = 0": [0, 0, 0, 51, 67, 113, 125, 215, 215, 225, 257, 257], "ζ = 3/8*": [41, 59, 67, 81, 88, 94, 121, 148, 208, 209, 218, 248], "ζ = 3/4": [37, 38, 49, 64, 93, 107, 131, 159, 206, 208, 234, 250], "ζ = 9/8*": [32, 36, 54, 65, 71, 105, 123, 183, 200, 210, 253, 261], "ζ = 3/2": [39, 44, 54, 61, 86, 116, 135, 148, 199, 205, 209, 246]}, "(ζ, ζ, 0)": {"ζ = 0": [0, 0, 0, 51, 67, 113, 125, 215, 215, 225, 257, 257], "ζ = 1/6*": [38, 47, 71, 76, 89, 93, 145, 161, 187, 218, 232, 246], "ζ = 1/4": [39, 57, 75, 77, 87, 108, 131, 169, 180, 209, 216, 239], "ζ = 1/3*": [39, 72, 78, 83, 97, 99, 118, 178, 183, 206, 207, 242], "ζ = 1/2": [39, 44, 54, 61, 86, 116, 135, 148, 199, 205, 209, 246]}, "(0, 0, ζ)": {"ζ = 0": [0, 0, 0, 51, 51, 125, 125, 125, 215, 215, 257, 269], "ζ = 3/8*": [12, 12, 20, 52, 52, 123, 124, 124, 215, 215, 258, 269], "ζ = 3/4*": [22, 22, 39, 56, 56, 117, 122, 122, 215, 215, 259, 268], "ζ = 9/8*": [26, 26, 54, 62, 62, 109, 119, 119, 215, 215, 261, 266], "ζ = 3/2": [28, 28, 61, 64, 64, 105, 118, 118, 215, 215, 263, 264]}}, "density_of_states": {"bin_width_cm-1": 20, "percent_of_modes": [0, 4, 14, 14, 10, 7, 7, 6, 3, 7, 14, 4, 9, 0]}, "mean_frequency_cm-1": 132, "mean_frequency_by_element_cm-1": {"Rb": 82, "Bi": 73, "S": 187}, "debye_temperature_of_the_mean_frequency_K": 254, "widest_gap_cm-1": 0, "zero_point_energy_meV_per_atom": 24.6, "vibrational_free_energy_meV_per_atom": {"50 K": 23, "100 K": 17, "200 K": -9, "298 K": -46, "600 K": -203, "1000 K": -472}, "vibrational_entropy_J_per_K_mol_atoms": {"50 K": 7.0, "100 K": 17.1, "200 K": 31.5, "298 K": 40.8, "600 K": 57.9, "1000 K": 70.5}, "isochoric_heat_capacity_J_per_K_mol_atoms": {"50 K": 10.7, "100 K": 18.2, "200 K": 22.8, "298 K": 23.9, "600 K": 24.7, "1000 K": 24.8}, "isochoric_specific_heat_at_298_K_J_per_g_K": 0.267, "mean_on_site_force_constant_N_per_m": {"Rb": 38, "Bi": 89, "S": 71}, "rms_displacement_along_one_axis_at_298_K_Å": {"Rb": 0.131, "Bi": 0.113, "S": 0.111}, "rms_displacement_along_one_axis_at_0_K_Å": {"Rb": 0.052, "Bi": 0.038, "S": 0.057}, "rms_displacement_by_axis_at_298_K_Å": {"Rb": {"c": 0.119, "perpendicular to c": 0.136}, "Bi": {"c": 0.116, "perpendicular to c": 0.112}, "S": {"c": 0.104, "perpendicular to c": 0.114}}}, "ground_state": {"method": "r²SCAN+rVV10", "program": "dft", "energy_above_hull_meV_per_atom": 0, "magnetic_order": "none"}, "notes_on_the_results": {"notes": ["The zone's boundary is listed only where a wave doubles the cell. The softest mode there has 94% of its kinetic energy on Bi, and moves the atoms mostly perpendicular to c. Bi moves furthest.", "The spectrum has no gap wider than 6 cm⁻¹.", "The remaining notes are on the crystal's structure and ground state.", "Learned potentials relaxed some other structures of this formula and put them higher, and DFT didn't calculate them, so one may still be lower."]}, "run_times": {"this_property": ["r²SCAN+rVV10 single point, 7 runs (4 atoms, 256 k-points): 8 to 19 s each on 4 vCPUs (AMD EPYC), summing to 1.9 min.", "r²SCAN+rVV10 single point, 27 runs: from 5 s (8 atoms, 128 k-points) to 18 s (16 atoms, 64 k-points) on 16 vCPUs (AMD EPYC), summing to 5.9 min.", "r²SCAN DFPT permittivity and Born charges with their ground state (4 atoms, 196 k-points, further k-points of its own for the field's response): 20 s on 4 vCPUs (AMD EPYC).", "phonopy, phonon spectrum and thermal properties from given force constants (4 atoms): 2 s on 4 vCPUs (AMD EPYC).", "phonopy, phonon density of states from given force constants (4 atoms): 2 s on 4 vCPUs (AMD EPYC).", "phonopy, phonon dispersion from given force constants (4 atoms): 2 s on 4 vCPUs (Intel Xeon).", "Together these used 1.7 vCPU-hours."]}}